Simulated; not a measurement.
{"material": "amorphous Tb₀.₈Sr₀.₂O₁.₄ on 4H-SiC", "family": "amorphous insulators on GaN and silicon carbide", "design": {"channel": "4H-SiC", "host": "Tb", "guest": "Sr", "share": 0.2, "nitrogen": 0}, "what": "one cell of amorphous Tb₀.₈Sr₀.₂O₁.₄", "formula": "Sr8Tb32O56", "method": "Quenched from the melt with the learned potential PET-MAD, which also gave the vibrations, and relaxed with its cell in r²SCAN (our DFT code). The gap with vibrations is from one snapshot, so its difference from the gap at rest is noisy. A gap is at Γ. It passes over one filled level for every 20 anions, and up to as many empty ones that are spread over fewer than ten atoms. The optical permittivity is from r²SCAN in VASP.", "check_against_measurements": {"summary": "Barriers for holes were compared with 18 photoemission values from three groups, mostly of simple oxides on GaN. A change of insulator within one group's values was 0.63 eV off, against 1.03 eV for predicting no change, but among the metal oxides alone it was hardly better than predicting no change. Barriers for electrons failed the same check (1.6 eV off, no better than no change), and oxynitrides, the interface's own dipole and the other properties are unchecked.", "properties": {"barrier for holes": {"bar": "missed, with an error in a change of 0.63 eV, where 0.5 was allowed and predicting no change gives 1.03", "least_change_taken_as_resolved": "0.65 eV"}}, "failed": {"barrier for electrons": "an error in a change of 1.63 eV, against a bar of 0.50 and 1.60 for predicting no change"}}, "known_limit": "Against 12 measured cases on GaN and SiC, ten of this method's conduction edges were within about 0.8 eV, as often high as low. MgO's was about 3 eV too low, and that of an oxide of Al and Ti 1.5 eV too high. So a change in the barrier for electrons between insulators was no better than predicting none. Where our DFT code holds a lanthanide's 4f shell in the core, it uses pslibrary's PAW files with an added f projector. That projector was set by agreement with VASP, so a repeat in VASP isn't wholly independent.", "caveats": ["The learned potential treated Tb as Y. DFT has Tb with its 4f shell in the core, so the edges leave out any 4f levels.", "By our own rule, a cell is partly crystallised if its cations' strongest Bragg peak is over half a perfect crystal's. Glassy ones have 0.15 to 0.4 of it, and some lie between.", "The hybrid's gaps of these glasses can miss those of real films by about 2 eV either way. Silica's is 9.9 eV against a measured 8.9 (Afanas'ev and Stesmans, 2000), and MgO's barriers on GaN are 2.3 eV for holes and 0.1 for electrons, against a measured 1.2 and 2.8 (Supardan and colleagues, 2019)."], "quench_ps": 13.8, "partly_crystallised": false, "density_g_cm3": 7.041, "optical_permittivity_zz": 3.738, "gap_ev": {"r2scan": 3.37, "hse06": 4.325, "dielectric_dependent_pbe0": 5.207, "dielectric_dependent_pbe0_with_vibrations": 5.202}, "cations": {"Sr": {"anions_around": 5.125, "median_bond_angstrom": 2.53}, "Tb": {"anions_around": 6.031, "median_bond_angstrom": 2.294}}, "largest_force_left_ev_angstrom": 0.031, "structure_from_learned_potential": {"lattice_angstrom": [[11.691, 0.0, 0.0], [0.0, 11.691, 0.0], [0.0, 0.0, 11.691]], "sites_fractional": [["Sr", 0.7556, 0.1211, 0.0394], ["O", 0.514, 0.7946, 0.4367], ["O", 0.5512, 0.2133, 0.4992], ["Tb", 0.8674, 0.9368, 0.2409], ["Tb", 0.343, 0.5119, 0.1586], ["Tb", 0.5866, 0.9165, 0.1386], ["Tb", 0.7138, 0.5222, 0.1335], ["Tb", 0.2158, 0.9471, 0.7078], ["O", 0.388, 0.2969, 0.2321], ["O", 0.7867, 0.8341, 0.6474], ["O", 0.5297, 0.4953, 0.2005], ["Tb", 0.9402, 0.2102, 0.8069], ["O", 0.0247, 0.6316, 0.0588], ["Tb", 0.1833, 0.2423, 0.649], ["O", 0.2739, 0.078, 0.5949], ["Tb", 0.5456, 0.2934, 0.1246], ["Tb", 0.3689, 0.8344, 0.3131], ["O", 0.0827, 0.1662, 0.4967], ["Sr", 0.3787, 0.8056, 0.9952], ["Tb", 0.7504, 0.4792, 0.8511], ["O", 0.7595, 0.6146, 0.982], ["O", 0.0786, 0.8645, 0.6061], ["Tb", 0.2463, 0.2841, 0.9639], ["O", 0.9676, 0.8195, 0.8618], ["Tb", 0.0414, 0.4865, 0.1907], ["Sr", 0.0938, 0.5213, 0.8931], ["O", 0.1807, 0.1444, 0.2774], ["O", 0.2142, 0.47, 0.2883], ["Tb", 0.9577, 0.4517, 0.6255], ["Sr", 0.4342, 0.7125, 0.6083], ["Sr", 0.4226, 0.4308, 0.795], ["O", 0.7323, 0.6686, 0.2534], ["Tb", 0.1168, 0.7547, 0.1785], ["O", 0.2785, 0.6949, 0.4602], ["Sr", 0.9302, 0.0283, 0.573], ["Tb", 0.195, 0.0351, 0.423], ["O", 0.9431, 0.1531, 0.9794], ["Tb", 0.2697, 0.5118, 0.5165], ["O", 0.7989, 0.3429, 0.7148], ["O", 0.6076, 0.52, 0.7416], ["Tb", 0.097, 0.7504, 0.4571], ["O", 0.7004, 0.651, 0.4872], ["O", 0.5, 0.5102, 0.4727], ["O", 0.5768, 0.1105, 0.1735], ["O", 0.6841, 0.3682, 0.0079], ["Tb", 0.9329, 0.7442, 0.6959], ["Tb", 0.4578, 0.0419, 0.5655], ["O", 0.171, 0.8708, 0.3283], ["O", 0.8644, 0.1266, 0.223], ["O", 0.9817, 0.6294, 0.549], ["O", 0.3233, 0.4575, 0.9812], ["O", 0.3103, 0.5552, 0.687], ["Tb", 0.7059, 0.8449, 0.4742], ["O", 0.077, 0.095, 0.7466], ["Tb", 0.0374, 0.1951, 0.1413], ["Tb", 0.475, 0.341, 0.3926], ["O", 0.2821, 0.6875, 0.139], ["O", 0.1909, 0.1315, 0.052], ["O", 0.8103, 0.0923, 0.7391], ["O", 0.8261, 0.4445, 0.4818], ["O", 0.3799, 0.0184, 0.3808], ["O", 0.539, 0.9451, 0.9482], ["O", 0.4017, 0.8991, 0.6784], ["O", 0.6438, 0.0068, 0.5403], ["O", 0.7976, 0.1753, 0.4727], ["Tb", 0.8401, 0.309, 0.3447], ["O", 0.4182, 0.2015, 0.0112], ["Tb", 0.8617, 0.6167, 0.3811], ["Sr", 0.6709, 0.941, 0.775], ["Tb", 0.3398, 0.1109, 0.1772], ["O", 0.6538, 0.3009, 0.2921], ["Tb", 0.4228, 0.0749, 0.8708], ["O", 0.9994, 0.8795, 0.1149], ["O", 0.6905, 0.9399, 0.3046], ["O", 0.2722, 0.9479, 0.8838], ["Tb", 0.5682, 0.6455, 0.3323], ["O", 0.8582, 0.4764, 0.2393], ["O", 0.0596, 0.3497, 0.7639], ["Tb", 0.6639, 0.4963, 0.5683], ["O", 0.5454, 0.1133, 0.7352], ["O", 0.3193, 0.3253, 0.4963], ["O", 0.7684, 0.9077, 0.0732], ["Tb", 0.8823, 0.7571, 0.0083], ["O", 0.5047, 0.7572, 0.1974], ["O", 0.0137, 0.3201, 0.2779], ["Sr", 0.0743, 0.9859, 0.9461], ["O", 0.3088, 0.2469, 0.7944], ["O", 0.9104, 0.5651, 0.7757], ["Tb", 0.1682, 0.3048, 0.3775], ["O", 0.114, 0.4085, 0.5352], ["O", 0.8941, 0.8399, 0.405], ["Tb", 0.6522, 0.1136, 0.3607], ["O", 0.0341, 0.6488, 0.3048], ["O", 0.0887, 0.367, 0.0474], ["Tb", 0.6928, 0.1906, 0.6337], ["O", 0.3785, 0.9358, 0.1496]]}, "structure_after_r2scan": {"lattice_angstrom": [[11.813, -0.408, -0.065], [-0.408, 11.385, 0.018], [-0.065, 0.018, 11.733]], "sites_fractional": [["Sr", 0.7542, 0.1537, 0.0493], ["O", 0.5151, 0.7881, 0.4431], ["O", 0.5737, 0.2748, 0.5195], ["Tb", 0.8576, 0.9561, 0.2469], ["Tb", 0.3231, 0.4792, 0.1446], ["Tb", 0.5919, 0.9071, 0.1317], ["Tb", 0.7053, 0.507, 0.1312], ["Tb", 0.2104, 0.9472, 0.7151], ["O", 0.3756, 0.2876, 0.2104], ["O", 0.7446, 0.8133, 0.6619], ["O", 0.5202, 0.4921, 0.1934], ["Tb", 0.9637, 0.2065, 0.8013], ["O", 0.0019, 0.6432, 0.0648], ["Tb", 0.1999, 0.2463, 0.6459], ["O", 0.2694, 0.0734, 0.587], ["Tb", 0.5171, 0.2887, 0.0903], ["Tb", 0.3691, 0.8465, 0.3463], ["O", 0.0846, 0.1711, 0.5], ["Sr", 0.3562, 0.784, 0.0147], ["Tb", 0.7703, 0.4618, 0.8489], ["O", 0.7484, 0.6002, 0.9748], ["O", 0.0617, 0.8478, 0.6345], ["Tb", 0.251, 0.2669, 0.9271], ["O", 0.9032, 0.8323, 0.871], ["Tb", 0.0511, 0.514, 0.1976], ["Sr", 0.102, 0.5388, 0.915], ["O", 0.1717, 0.1612, 0.2671], ["O", 0.234, 0.4853, 0.3113], ["Tb", 0.9609, 0.4573, 0.6175], ["Sr", 0.4548, 0.7496, 0.6366], ["Sr", 0.463, 0.4129, 0.788], ["O", 0.7289, 0.6879, 0.217], ["Tb", 0.1249, 0.7858, 0.1855], ["O", 0.2863, 0.7139, 0.4943], ["Sr", 0.945, 0.0202, 0.5532], ["Tb", 0.2131, 0.0595, 0.4148], ["O", 0.9386, 0.1663, 0.9742], ["Tb", 0.3065, 0.5204, 0.5151], ["O", 0.8413, 0.327, 0.7222], ["O", 0.6456, 0.491, 0.7239], ["Tb", 0.1051, 0.7421, 0.4815], ["O", 0.6946, 0.6474, 0.4589], ["O", 0.4878, 0.5116, 0.4446], ["O", 0.553, 0.0926, 0.156], ["O", 0.6839, 0.3527, 0.999], ["Tb", 0.906, 0.7412, 0.7049], ["Tb", 0.4553, 0.1067, 0.6017], ["O", 0.1706, 0.88, 0.3648], ["O", 0.8706, 0.1461, 0.2133], ["O", 0.9535, 0.6342, 0.5467], ["O", 0.3857, 0.4049, 0.9806], ["O", 0.3713, 0.5549, 0.6838], ["Tb", 0.6924, 0.856, 0.4856], ["O", 0.1031, 0.0937, 0.7579], ["Tb", 0.0439, 0.215, 0.1345], ["Tb", 0.4684, 0.3397, 0.3681], ["O", 0.2274, 0.6357, 0.0969], ["O", 0.1748, 0.1306, 0.0379], ["O", 0.8412, 0.0771, 0.7143], ["O", 0.8216, 0.4301, 0.4842], ["O", 0.4023, 0.0466, 0.3717], ["O", 0.5331, 0.9034, 0.9492], ["O", 0.4029, 0.9378, 0.6994], ["O", 0.6059, 0.0231, 0.5331], ["O", 0.7911, 0.1508, 0.4527], ["Tb", 0.8306, 0.3037, 0.3347], ["O", 0.4003, 0.1634, 0.9964], ["Tb", 0.8555, 0.6375, 0.3706], ["Sr", 0.7214, 0.9344, 0.8228], ["Tb", 0.3165, 0.0958, 0.1567], ["O", 0.6434, 0.2946, 0.2724], ["Tb", 0.4411, 0.0372, 0.8638], ["O", 0.9894, 0.8887, 0.1329], ["O", 0.678, 0.9433, 0.3039], ["O", 0.2573, 0.9183, 0.8925], ["Tb", 0.5629, 0.6503, 0.3159], ["O", 0.8545, 0.4885, 0.2386], ["O", 0.1167, 0.3418, 0.798], ["Tb", 0.6528, 0.476, 0.5434], ["O", 0.5821, 0.1219, 0.7565], ["O", 0.321, 0.3046, 0.4871], ["O", 0.7652, 0.928, 0.0719], ["Tb", 0.8576, 0.7524, 0.0345], ["O", 0.4684, 0.7682, 0.2057], ["O", 0.0093, 0.3401, 0.2766], ["Sr", 0.0586, 0.9757, 0.9474], ["O", 0.3483, 0.2223, 0.763], ["O", 0.9326, 0.5605, 0.7802], ["Tb", 0.1543, 0.3202, 0.3842], ["O", 0.1316, 0.4263, 0.5503], ["O", 0.8756, 0.8526, 0.412], ["Tb", 0.6098, 0.1052, 0.3551], ["O", 0.0428, 0.6654, 0.3152], ["O", 0.1388, 0.3878, 0.0666], ["Tb", 0.7193, 0.1836, 0.6261], ["O", 0.2871, 0.9015, 0.1671]]}, "run_times": ["r²SCAN and HSE06 on the channel's crystal in our DFT code (8 atoms): 8 s on 16 vCPUs (Intel Xeon).", "melt, quench and vibrations of the glass with PET-MAD, 6 runs (96 atoms): 1,608 to 1,834 s each on 4 vCPUs (AMD EPYC).", "r²SCAN relaxation of the glass in our DFT code, 6 runs (96 atoms): 208 to 1,047 s each on 16 vCPUs (Intel Xeon).", "levels of the glass in our DFT code, once with HSE06 and twice with dielectric-dependent PBE0, 6 runs (96 atoms): 260 to 609 s each on 16 vCPUs (Intel Xeon).", "melt and quench of the insulator on the channel with PET-MAD, 10 runs (276 atoms): 628 to 2,220 s each on 16 vCPUs (AMD EPYC, Intel Xeon).", "r²SCAN relaxation of the stack in our DFT code, 10 runs (372 atoms): 329 to 568 s each on 16 vCPUs (Intel Xeon)."]}